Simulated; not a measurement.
{"formula": "CaCrAs2", "space_group": "R-3m", "property": "relaxed structure and formation energy", "method": {"name": "r²SCAN", "program": "dft", "known_error": "On magnetic metals in our tests, it missed measured formation enthalpies by 0.08 eV per atom and volumes by 2% on average. Its competing phases and elements may have used any of our builds. Put on one zero, their energies agreed within 0.13 meV per atom in nine of ten, but about one magnetic run in fifty ended in another state."}, "notes": ["A learned potential took the relaxation's first steps, and DFT finished it. No distortion of lower symmetry was looked for, except any that an order of spins or orbitals brings, so the crystal may be unstable against one.", "The hull is built from a list of measured and predicted phases of these elements, in the same method. Most of those were relaxed by a learned potential and then loosely by DFT, which in a few left the potential's cell as it was.", "In our tests the cohesive energies of 22 transition metals missed by 0.4 eV per atom on average, and a compound carries its elements' errors in proportion.", "The states at the Fermi level are averaged over about 0.1 eV.", "Our list of phases has no other structure of this formula, so none was compared.", "r²SCAN puts the magnetic metals Cr, Fe and Co too low in energy beside many of their compounds, so one that has been made can seem unstable, most of all where that element is among its competing phases. In our tests, the formation energies of CoSb, Co₂P, Zr₂Co, HfCo₂, FeGe, FeSi and Cr₃Si lay about 0.1 to 0.2 eV per atom above measured ones, but those of Pt's alloys with Cr or Fe (CrPt₃, FePt, FePt₃ and Fe₃Pt) lay about as far below.", "r²SCAN can give a metal moments that are too large, or that the real one lacks, and can choose the wrong order."], "caution": "Some of these results are doubtful; see the notes after them.", "values": {"formation_energy_eV_per_atom": -0.77, "energy_above_hull_meV_per_atom": 77, "cohesive_energy_eV_per_atom": 3.6, "band_gap_eV": 0.0, "states_at_fermi_level_per_eV_per_atom": 0.39, "unenhanced_sommerfeld_coefficient_mJ_per_K2_per_mol_of_atoms": 0.92, "density_g_per_cm3": 4.86, "volume_Å3_per_atom": 20.67, "magnetic_order": "antiferromagnetic", "kind_of_order_is_decided_in_this_method": false, "net_moment_μB_per_formula_unit": 0.0, "dimensions_of_bonding": 3, "is_polar": false, "nearest_neighbours_Å": {"Cr–As": 2.57, "Ca–As": 2.95}, "neighbours": {"Ca": "6 As at 2.95 Å [CaAs₆ octahedron, angles 82 to 98°]", "Cr": "6 As at 2.57 Å [CrAs₆ octahedron, angles 82 to 98°]", "As": "3 Cr at 2.57 Å and 3 Ca at 2.95 Å"}, "shortest_distances_of_other_pairs_Å": {"Ca–Ca": 3.87, "Cr–Cr": 3.87, "Ca–Cr": 3.89}, "lowest_mixture_of_other_formulas": [{"formula": "CaAs", "space_group": "P-62m", "share_of_atoms": 0.5, "formation_energy_eV_per_atom": -1.288, "structure_is_from": "the Materials Project"}, {"formula": "CrAs", "space_group": "P6_3/mmc", "share_of_atoms": 0.5, "formation_energy_eV_per_atom": -0.404, "structure_is_from": "the Materials Project"}], "energy_above_that_mixture_meV_per_atom": 77}, "structure": {"cell": {"a": 3.867, "c": 19.146}, "sites": [["Ca", "3a", 0, 0, 0], ["Cr", "3b", 0, 0, 0.5], ["As", "6c", 0, 0, 0.2328]], "relaxed_in": "r²SCAN", "before_relaxation": {"source": "a calculated one from the Alexandria database", "space_group": "R-3m", "cell": {"a": 3.847, "c": 19.372}, "sites": [["Ca", "3a", 0, 0, 0], ["Cr", "3b", 0, 0, 0.5], ["As", "6c", 0, 0, 0.2322]]}}, "notes_on_the_results": {"notes": ["Through its 6 As, Ca shares edges with 6 Ca and 6 Cr, and corners with 6 Cr. Through its 6 As, Cr shares edges with 6 Ca and 6 Cr, and corners with 6 Ca.", "The formation energy is relative to fcc Ca, antiferromagnetic bcc Cr and black As (not its usual form).", "The magnetic order is undecided, since the lowest states are too close to rank with confidence."]}, "run_times": {"relaxation_and_ground_state": ["The learned potential PET-OMat, first guess at the structure, which DFT may not use (4 atoms): 11 s on 4 vCPUs (AMD EPYC).", "r²SCAN single point, 8 runs: from 5 s (4 atoms, 108 k-points, spin-polarised) to 13 s (4 atoms, 1,600 k-points, spin-polarised, light settings) on 4 vCPUs (AMD EPYC), summing to 64 s.", "r²SCAN single point, 4 runs (spin-polarised): from 10 s (16 atoms, 128 k-points, light settings) to 27 s (16 atoms, 400 k-points, light settings) on 16 vCPUs, summing to 64 s.", "r²SCAN relaxation (4 atoms, 500 k-points, spin-polarised, 5 steps): 17 s on 4 vCPUs (AMD EPYC).", "r²SCAN relaxation, 3 runs (spin-polarised): from 16 s (8 atoms, 256 k-points, 5 steps) to 23 s (4 atoms, 3,136 k-points, 5 steps) on 16 vCPUs (AMD EPYC), summing to 60 s.", "r²SCAN single point with band energies (8 atoms, 1,568 k-points, bands at 160 k-points, spin-polarised): 24 s on 16 vCPUs (AMD EPYC).", "Together these used 46 vCPU-minutes."]}}